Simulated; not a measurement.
{"formula": "SrU2S6", "space_group": "P-31m", "property": "effective masses", "method": {"name": "r²SCAN+rVV10 without spin–orbit coupling or phonons, as the bare bands' conductivity masses, averaged over each edge's carriers at 300 K", "program": "The DFT code and BoltzTraP2 26.3.1"}, "notes": ["A carrier's mass is the harmonic mean over directions.", "The distance to the next band is the least at one k-point, among the states within 0.1 eV of the edge.", "The moments are held in their order, which a real crystal may have lost at 300 K. Another order, even of nearly the same energy, can halve or double a heavy mass.", "Values are capped at 50 mₑ. A heavier mass is only rough, and the interpolation's noise can make it far too light.", "In reality an actinide's 5f bands are much changed by spin–orbit coupling and by correlation, which are left out, so the figures for any edge that is made of them are only a rough guide.", "The remaining notes are on the crystal's structure and ground state.", "A partly filled 5f shell has several states in r²SCAN, and a calculation can end in one that is up to 0.1 eV per atom above the lowest, with another gap and another ranking of the magnetic orders.", "The ground state's moments on uranium are the spins alone, without the orbital moments that spin–orbit coupling brings. The real moments on uranium, and their order, may be quite different, or they may vanish.", "r²SCAN puts the filled 5f levels of uranium too high and the empty ones too low, so the real gap may be much wider than r²SCAN's.", "With spin–orbit coupling a gap in r²SCAN+rVV10 is usually too narrow, so it needn't be nearer the real one than the gap without.", "r²SCAN+rVV10 can choose the wrong magnetic order, or give one to a crystal that really has none."], "caution": "Some of these results are doubtful; see the notes after them.", "structure": {"cell": {"a": 6.888, "c": 6.111}, "sites": [["Sr", "1a", 0, 0, 0], ["U", "2d", "1/3", "2/3", 0.5], ["S", "6k", 0.3695, 0, 0.2645]], "relaxed_in": "r²SCAN+rVV10", "starting_structure": "a calculated one from the Alexandria database"}, "values": {"electron_mass_mₑ": 16, "electron_masses_by_direction_mₑ": {"in the ab plane": 16, "along c": 16}, "electron_density_of_states_mass_mₑ": 19, "effective_density_of_conduction_states_at_300_K_per_cm3": 2e+21, "distance_to_the_next_conduction_band_of_its_spin_eV": 0.0, "hole_mass_mₑ": "over 50", "hole_masses_by_direction_mₑ": {"in the ab plane": "over 50", "along c": "over 50"}, "hole_density_of_states_mass_mₑ": 29, "effective_density_of_valence_states_at_300_K_per_cm3": 4e+21, "distance_to_the_next_valence_band_of_its_spin_eV": 0.0}, "ground_state": {"method": "r²SCAN+rVV10", "program": "dft", "energy_above_hull_meV_per_atom": 72, "magnetic_order": "antiferromagnetic"}, "notes_on_the_results": {"notes": ["Holes: 230 mₑ in the ab plane and 86 along c, with a harmonic mean of 150. Their density-of-states mass, with all bands and valleys, is 29.2 mₑ. At the edge's own wavevector, the next band of its spin lies 0.06 eV lower. Among the states within 0.1 eV of the edge, that vertical distance falls to zero.", "The gap of these bands, 1.18 eV, is well under HSE06's, 2.44, so their edges may be other states than the real ones, or have other shapes.", "The magnetic cell is twice as large as the crystal's primitive cell. That folds the bands, so the next band can be the same one, brought from another wavevector.", "The interpolation failed our checks on a uniform k-mesh of 144 points, so these masses are from one of 405, with any finer points near the band edges.", "A check of the slopes at some points suggests that the interpolation makes the electrons about 8% too heavy."], "on_the_method": {"known_error": "We have no test on magnets or on bands as narrow as its electrons' and holes', whose masses depend strongly on the functional, and whose real carriers often hop as small polarons."}}, "run_times": {"this_property": ["r²SCAN+rVV10 single point with band energies, 11 runs (18 atoms, 75 k-points, spin-polarised): from 9 s (bands at 12 k-points) to 1.9 min (bands at 203 k-points) on 16 vCPUs, summing to 7.8 min.", "BoltzTraP2, band interpolation and Boltzmann transport, 2 runs (18 atoms, 24 bands): 6 s (51 irreducible k-points) and 10 s (241 irreducible k-points) on 4 vCPUs (AMD EPYC).", "Together these used 2.1 vCPU-hours."]}}